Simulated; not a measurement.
{"formula": "Sc2Ag2C", "space_group": "R-3m", "property": "plasma frequency and Fermi velocity", "method": {"name": "r²SCAN", "program": "The DFT code and BoltzTraP2 26.3.1", "known_error": "In our tests on 28 metals, its plasma frequencies missed the measured ones by 13% in the median and were mostly too high, most of all in the magnets Fe and FeSn, at 1.7 and 2.6 times the measured."}, "notes": ["BoltzTraP2 interpolated the bands from 264 irreducible k-points. The sums over the Fermi surface are at 300 K, without spin–orbit coupling. The plasma frequency is Drude's, unscreened. All electrons are taken to have one mean free path λ, which isn't calculated. Correlations that make electrons heavier are left out."], "values": {"plasma_frequency_eV": 3.06, "rms_fermi_velocity_1e5_m_per_s": 3.86, "resistivity_times_mean_free_path_1e-16_ohm_m2": 21.8, "lowest_plasma_frequency_eV": 2.03, "highest_plasma_frequency_eV": 3.46, "resistivity_times_mean_free_path_along_best_axis_1e-16_ohm_m2": 17.2, "resistivity_times_mean_free_path_along_worst_axis_1e-16_ohm_m2": 46.6}, "structure": {"cell": {"a": 3.293, "c": 27.624}, "sites": [["Sc", "6c", 0, 0, 0.3779], ["Ag", "6c", 0, 0, 0.1285], ["C", "3a", 0, 0, 0]], "relaxed_in": "r²SCAN", "starting_structure": "a calculated one from the Alexandria database"}, "ground_state": {"method": "r²SCAN", "program": "dft", "energy_above_hull_meV_per_atom": 67, "magnetic_order": "none"}, "notes_on_the_results": {"notes": ["The plasma frequency is 3.46 eV in the ab plane and 2.03 along c, with a root mean square of 3.06. On their own k-mesh, these sums have 0.42 states per eV and atom at the Fermi level.", "The resistivity times λ is 17.2 × 10⁻¹⁶ Ω m² in the ab plane and 46.6 along c, with a harmonic mean of 21.8."]}, "run_times": {"this_property": ["r²SCAN single point with band energies, 3 runs (5 atoms, 675 k-points): from 12 s (bands at 320 k-points) to 19 s (bands at 264 k-points) on 4 vCPUs, summing to 46 s.", "BoltzTraP2, band interpolation and Boltzmann transport, 2 runs (5 atoms, 4 bands): 4 s (88 irreducible k-points) and 5 s (264 irreducible k-points) on 4 vCPUs (AMD EPYC).", "Together these used 3.7 vCPU-minutes."]}}